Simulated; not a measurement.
{"formula": "LaCoPO", "space_group": "P4/nmm", "property": "orbital make-up of the electronic states", "method": {"name": "r²SCAN, with Löwdin's projections of the states", "program": "our DFT code", "known_error": "In our tests on 61 crystals, our DFT code and VASP agreed within 0.05 eV on a centre and 1 point on a share nine times in ten, but another choice of orbitals often changes a share by 10 to 60% of itself, and typically moves a centre by 0.1 eV, or by 0.3 for an early metal's d and 0.7 for a metal's p."}, "notes": ["Our DFT code projects the states on free atoms' orbitals, made orthogonal by Löwdin's method, and our own script averages over energy, so counts and shares are approximate.", "A shell's centre is the mean energy of the middle 80% of its filled states, over all its element's atoms, and its marks are the means around their 10% and 90% points. Its count includes its share of the bonds, so a formally empty shell has one too.", "What a shell has below the lowest energy that is counted, as in the 2s bands of N, O and F, is left out, so its count can be short.", "Energies are from the Fermi level, and states are counted down to −12 eV. A shell may have gaps between its marks, so its centre is a mean and needn't be a level. Weight in a distant band can pull a mark far out, and the centre too.", "Densities of states are of both spins, and are converged to about 5%, except beside narrow peaks and in dips. Those at the Fermi level are averaged over about 0.1 eV, so beside a steep edge they take in its tail.", "The rest of the states lies in shells that aren't named, such as most elements' outer s, or in no orbital, as between the atoms. Most metals' empty p shells aren't projected on, so their neighbours' counts and shares take in part of that weight.", "The d shell of La is wide enough to take in part of the neighbours' states, so its weight in the filled states and at the Fermi level can be too high.", "The f shell of La is empty in the free atom, so its count is mixed in from other states, and its weight in the filled states and at the Fermi level depends much on the projection.", "The remaining notes are on the crystal's structure and ground state.", "r²SCAN can give a metal moments that are too large, or that the real one lacks, and can choose the wrong order."], "caution": "The crystal's structure or ground state is in some doubt; see the notes after the results.", "structure": {"origin_choice": 2, "cell": {"a": 3.942, "c": 8.415}, "sites": [["La", "2c", 0.25, 0.25, 0.3481], ["Co", "2a", 0.75, 0.25, 0], ["P", "2c", 0.25, 0.25, 0.8775], ["O", "2b", 0.75, 0.25, 0.5]], "relaxed_in": "r²SCAN", "starting_structure": "a calculated one from the Materials Project"}, "values": {"filled_shells": {"La 5d": {"electrons_per_atom": 1.4, "centre_eV": -4.15, "lower_mark_eV": -6.2, "upper_mark_eV": -1.5}, "La 4f": {"electrons_per_atom": 0.2, "centre_eV": -3.27, "lower_mark_eV": -4.7, "upper_mark_eV": -0.9}, "Co 3d": {"electrons_per_atom": 8.0, "centre_eV": -2.19, "lower_mark_eV": -4.5, "upper_mark_eV": -0.8}, "P 3p": {"electrons_per_atom": 3.7, "centre_eV": -4.16, "lower_mark_eV": -5.8, "upper_mark_eV": -1.7}, "O 2p": {"electrons_per_atom": 4.6, "centre_eV": -3.92, "lower_mark_eV": -4.8, "upper_mark_eV": -2.9}}, "states_at_the_fermi_level_per_eV_per_atom": 0.22, "mean_states_per_eV_per_atom_in_ranges_from_the_fermi_level": {"−1.5 to 0 eV": 0.56, "−0.3 to 0 eV": 0.28, "0 to 0.3 eV": 0.23, "0 to 1.5 eV": 0.43}, "shares_at_the_fermi_level_percent": {"Co 3d": 47, "P 3p": 29, "La 5d": 11, "La 4f": 3, "O 2p": 3, "the rest": 8}, "states_at_the_fermi_level_per_eV_per_atom_of_its_element": {"La 5d": 0.097, "La 4f": 0.029, "Co 3d": 0.42, "P 3p": 0.26, "O 2p": 0.022}}, "ground_state": {"method": "r²SCAN", "program": "our DFT code", "energy_above_hull_meV_per_atom": 0, "magnetic_order": "ferromagnetic", "kind_of_order_is_decided_in_this_method": false}, "notes_on_the_results": {"notes": ["Within 1.5 eV of the Fermi level the density of states, per eV and atom and averaged over about 0.1 eV, is highest (1.01) at the lower end of that range. Within 1.5 eV of the Fermi level it is lowest (0.22) at the Fermi level.", "The remaining notes are on the crystal's structure and ground state.", "The magnetic order is undecided, since the lowest states are too close to rank with confidence."]}, "run_times": {"this_property": ["Our DFT code, r²SCAN single point with density of states (8 atoms, 405 k-points, 2,312-point k-mesh for the density of states, spin-polarised): 25 s on 16 vCPUs (AMD EPYC)."]}}